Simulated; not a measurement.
{"formula": "K2SnBr6", "space_group": "Fm-3m", "property": "surface energy and band edges", "of": {"face": "(1 1 0)", "termination": "half a plane of Br, with K2SnBr2 at 1.84 Å beneath it as cut"}, "method": {"name": "r²SCAN+rVV10 on a slab, with HSE06 for the band edges that are marked so", "program": "dft", "known_error": "In our tests on ten faces, ionisation energies were on average 0.4 eV off in HSE06 and 0.8 in r²SCAN, and up to 1.1 and 1.7 too low (MgO), and seven faces' affinities 0.3 and 0.4 eV off on average, and up to 0.9 and 1.2; the surface energy is untested."}, "notes": ["The cut leaves half of one plane on each side, and a face that ends in a whole plane can have very different values.", "The cut breaks 15.4 K–Br (3.71 Å) bonds per nm², for the two new faces together.", "The slab is bare and stoichiometric. A learned potential (PET-OMat) chose its cut and starting positions, from which r²SCAN+rVV10 relaxed it, with its middle held. A reconstruction may have been missed.", "The values leave out spin–orbit coupling.", "The remaining notes are on the crystal's structure and ground state.", "A real form can lie above another if it is made at high pressure or temperature. DFT can also misrank two forms, as r²SCAN puts rutile above anatase, and hcp Co above bcc.", "The gap of a halide in r²SCAN+rVV10 is typically 25 to 35% too narrow, by our tests."], "caution": "Some of these results are doubtful; see the notes after them.", "values": {"surface_energy_J_per_m2": null, "ionisation_energy_eV": 6.98, "electron_affinity_eV": 5.49, "ionisation_energy_hse06_eV": 7.45, "electron_affinity_hse06_eV": 5.29, "gap_at_face_eV": 1.49, "tensile_surface_stress_averaged_over_directions_N_per_m": 0.0, "outer_atoms_move_out_from_slab_middle_A": {"Br": -0.07}}, "structure": {"cell": {"a": 10.495}, "sites": [["K", "8c", 0.25, 0.25, 0.25], ["Sn", "4a", 0, 0, 0], ["Br", "24e", 0.2484, 0, 0]], "relaxed_in": "r²SCAN+rVV10", "starting_structure": "a calculated one from the Materials Project", "slab": {"atoms": 45, "thickness_A": 18.6, "surface_cell": {"a": 7.42, "b": 10.49, "gamma": 90.0}}}, "ground_state": {"method": "r²SCAN+rVV10", "program": "dft", "energy_above_hull_meV_per_atom": 16, "magnetic_order": "none"}, "notes_on_the_results": {"notes": ["Relaxed in a learned potential, the crystal would itself distort in this face's cell. That may have lowered the surface energy by up to 0.04 J/m², so it isn't given as a value. The slab's free planes may have distorted too, so its other values are less sure.", "The remaining notes are on the crystal's structure and ground state.", "The crystal lies 16 meV per atom above another structure of this formula, one from the Materials Project in space group P2_1/c."]}, "run_times": {"this_property": ["The learned potential PET-OMat, first guess at the structure, which DFT may not use (9 atoms): 12 s on 4 vCPUs (AMD EPYC).", "The learned potential PET-OMat, screening and relaxations of candidate slabs, 4 runs (at most 128 atoms): from 68 s (1 face) to 2.8 min (7 faces) on 16 vCPUs, summing to 7.5 min.", "r²SCAN+rVV10 relaxation in a fixed cell, 8 runs (cell with vacuum): from 36 s (45 atoms, 3 k-points, 6 steps) to 2.3 min (72 atoms, 6 k-points, 7 steps) on 16 vCPUs, summing to 10 min.", "r²SCAN+rVV10 single point, 7 runs: from 13 s (9 atoms, 42 k-points) to 47 s (27 atoms, 6 k-points, cell with vacuum) on 4 vCPUs (Intel Xeon), summing to 3.1 min.", "r²SCAN+rVV10 single point, 7 runs (cell with vacuum): from 16 s (45 atoms, 6 k-points) to 1.9 min (72 atoms, 6 k-points) on 16 vCPUs (Intel Xeon), summing to 6.1 min.", "r²SCAN+rVV10 single point with band energies, 4 runs (cell with vacuum): from 38 s (45 atoms, 6 k-points, bands at 14 k-points) to 3.5 min (72 atoms, 8 k-points, bands at 10 k-points) on 16 vCPUs (Intel Xeon), summing to 7.8 min.", "r²SCAN+rVV10 single point with band energies, 2 runs (9 atoms, bands at 1 k-point): 6 s (3×3×3 k-mesh) and 7 s (4×4×4 k-mesh) on 4 vCPUs (Intel Xeon).", "HSE06 single point, 3 runs: from 11 s (9 atoms, 4×4×4 k-mesh) to 91 s (27 atoms, 4 k-points, cell with vacuum) on 16 vCPUs, summing to 2.2 min.", "Together these used 9.3 vCPU-hours.", "These runs were for 4 cuts of its faces together."]}}